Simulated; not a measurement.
{"formula": "Ag2Al2TeSe3", "space_group": "C2", "property": "point defect", "of": {"defect": "Se on Al's site"}, "method": {"name": "r²SCAN+rVV10 supercell at one k-point, searched from several starting structures in PBEsol, corrected for its size, and set against HSE06's band edges", "program": "VASP 6.6.1, with our DFT code for the band edges and the permittivity, and pydefect 0.10.1 for the correction"}, "notes": ["Charges from +3 to −3 were calculated, in a supercell of 48 atoms whose images lie 11.1 Å apart. There, at one mean-value k-point, away from Γ, VASP relaxed 30 defect structures with PBEsol, and then, with r²SCAN+rVV10, the best at each charge that the defect held. A relaxation stops, often at its first step in the second functional, once it is predicted to gain under 4 meV more in the first or 8 meV in the second, and that gain is counted. One that runs out of steps may have up to 50 meV left. The size correction (after Kumagai and Oba) uses a static permittivity of 8.4 to 8.9 by axis.", "The remaining notes are on the crystal's structure and ground state.", "r²SCAN+rVV10 puts Cu's and Ag's filled d levels too high, so such a compound's gap is typically 0.6 to 1.1 eV too narrow, and can close."], "caution": "Some of these results are doubtful; see the notes after them.", "structure": {"cell": {"a": 12.573, "b": 6.013, "c": 6.137, "beta": 117.71}, "sites": [["Ag", "4c", 0.133, 0, 0.873], ["Al", "4c", 0.129, 0.5251, 0.3892], ["Te", "2a", 0, 0.2886, 0], ["Se", "2b", 0, 0.7369, 0.5], ["Se", "4c", 0.2495, 0.2697, 0.7107]], "relaxed_in": "r²SCAN+rVV10", "starting_structure": "a calculated one from the Open Quantum Materials Database"}, "values": {"host_band_gap_eV": 2.19, "stable_charges": [1, 0, -1, -3], "further_charges_may_be_stable": true, "transition_levels": [{"charges": "+1/0", "above_valence_band_eV": 0.6, "below_conduction_band_eV": 1.59}, {"charges": "0/-1", "above_valence_band_eV": 0.95, "below_conduction_band_eV": 1.25}, {"charges": "-1/-3", "above_valence_band_eV": 2.0, "below_conduction_band_eV": 0.19}], "formation_energy_with_fermi_level_at_valence_band_top_eV": {"+2": 2.48, "+1": 2.0, "0": 2.61, "-1": 3.55, "-2": 5.65, "-3": 7.56}, "formation_energy_with_fermi_level_in_mid_gap_eV": 2.46, "growth_for_these_energies": {"favours_the_defect": "most", "chemical_potentials_from_elements_at_0_K_eV": {"Se": -0.47, "Al": -1.78}, "in_equilibrium_with": ["the phases into which the crystal would decompose, in its place", "elemental Te", "solid Ag₂Te from our own calculations", "solid Al₂Se₃ (structure by analogy)", "solid AgAlSe₂ from the Materials Project"]}, "opposite_growth": {"chemical_potentials_from_elements_at_0_K_eV": {"Se": -0.93, "Al": -1.1}, "in_equilibrium_with": ["the phases into which the crystal would decompose, in its place", "elemental Ag", "solid Ag₂Te from our own calculations", "solid Al₂Se₃ (structure by analogy)", "solid AgAlTe₂ from the Materials Project"], "adds_to_formation_energy_eV": 1.14}, "unpaired_electrons": {"+1": 0, "0": 1, "-1": 0, "-3": 0}, "capture_of_a_carrier": {"charge_before": 0, "captures": "electron", "zero_phonon_line_eV": 1.25, "relaxation_energy_eV": 0.31, "mean_phonon_energy_meV": 19, "huang_rhys_factor": 16.5, "classical_barrier_to_nonradiative_capture_eV": 0.71, "emission_peak_if_radiative_eV": 0.94, "emission_width_at_300_K_eV": 0.3}}, "ground_state": {"method": "r²SCAN+rVV10", "program": "our DFT code", "energy_above_hull_meV_per_atom": 29, "magnetic_order": "none"}, "notes_on_the_results": {"notes": ["Aligned by the mean electrostatic potential, HSE06's valence-band top lies 0.38 eV below r²SCAN+rVV10's, and its conduction-band bottom 0.15 eV above r²SCAN+rVV10's, whose gap is 1.66 eV with the supercell's settings. These values leave out spin–orbit coupling, which narrows the ground state's gap by 0.06 eV. Unless it is said below, a deep level stays put while those edges move, so its depth changes by that edge's shift.", "The level (−1/−3) takes more than one electron at once, but there the charge −2 lies 0.10 eV higher, so near that a negative U isn't shown.", "At a charge of +1, it has 3 Se at 2.57 to 2.63 Å and 1 Te at 2.71 Å, where Al had 3 Se at 2.40 Å and 1 Te at 2.60 Å. At a charge of 0, with one unpaired electron and 63% of the atoms' spin on three Se, it has 2 Se at 2.59 Å and 1 Te at 2.63 Å, where Al had 3 Se at 2.40 Å and 1 Te at 2.60 Å (of which 1 Se is now 3.40 Å away), and lies 1.2 Å off the site. At a charge of −1, it has 2 Se at 2.62 Å and 1 Te at 2.64 Å, where Al had 3 Se at 2.40 Å and 1 Te at 2.60 Å (of which 1 Se is now 3.38 Å away), and lies 1.1 Å off the site. At a charge of −3, it has 1 Al at 2.34 Å and 1 Se at 2.41 Å, where Al had 3 Se at 2.40 Å and 1 Te at 2.60 Å (of which 1 Te is now 3.47 Å away and 2 Se are now 3.01 to 3.57 Å away), and lies 1.8 Å off the site, and one Se atom has moved 1.2 Å away from the defect's site.", "These energies put the crystal 29 meV per atom above its competing phases of other formulas, which is within the functional's error, so it is taken as level with them, which narrows the chemical potentials' range or fixes them.", "At a charge of 0 the defect can capture an electron from the conduction-band bottom, which frees 1.25 eV. The atoms then move, by 7.2 amu^½ Å in mass-weighted distance, and give 0.31 eV to phonons, so the emission peaks at 0.94 eV. Of that relaxation, 0.06 eV is the correction for the cell's size, mostly for the ions' polarisation beyond it. The motion and its forces are only those within the cell. By the forces that set off that motion, the phonons' mean energy is 19 meV, and so the Huang–Rhys factor is 17. That makes the band 0.18 eV wide at half its height in the cold, and 0.30 eV at 300 K. The two states' parabolas cross 0.71 eV up, which is the classical barrier to capture without light. Any error in HSE06's gap passes into these energies. Stiff modes rule the phonons' mean energy, so the Huang–Rhys factor is a lower bound. In our tests in GaN, this method's emission peaks were 0.15 to 0.9 eV too low.", "At a charge of −3 at least one starting structure didn't settle, or rearranged the whole cell, and is left out. That near the conduction-band bottom, and at so high a charge, (−1/−3) may not lie in the gap at all, given the error of the correction for the cell's size.", "At a charge of +2, where it isn't stable, the last carriers may be the band's own, which only so small a cell holds near the defect. The size correction reaches 1.8 eV, so the energy at a charge of −3 is less sure. Only the nearest neighbours are listed, so longer bonds may be left out."], "on_the_method": {"known_error": "This sort of defect wasn't checked systematically, but donors' levels deeper than 0.1 eV were 0.4 eV from measured ones on average, and anion vacancies' 0.6 eV; formation energies were 0.5 eV off for Schottky and Frenkel pairs, nearly all in halides, and a like calculation of neutral oxygen vacancies was 0.8 eV off."}}, "run_times": {"this_property": ["Our DFT code, r²SCAN single point, 2 runs (8 atoms): 8 s (50 k-points) and 30 s (200 k-points) on 4 vCPUs.", "Our DFT code, r²SCAN single point with band energies, 2 runs (8 atoms, 50 k-points): 9 s (bands at 5 k-points) and 18 s (bands at 106 k-points) on 4 vCPUs (AMD EPYC).", "Our DFT code, HSE06 single point with band energies (8 atoms, 50 k-points, bands at 3 k-points): 92 s on 16 vCPUs (AMD EPYC).", "Our DFT code, r²SCAN single point with band energies (8 atoms, 5×5×5 k-mesh, bands at 4 k-points): 18 s on 4 vCPUs (AMD EPYC).", "Our DFT code, r²SCAN DFPT Γ-point phonons, permittivity and Born charges with their ground state (8 atoms, 75 k-points, 7×7×7 k-mesh for the density and further k-points of its own for the field's response): 78 s on 16 vCPUs (AMD EPYC).", "pydefect, finite-size charge corrections, 40 runs: 2 to 4 s each on 4 vCPUs (AMD EPYC), summing to 1.8 min.", "Its runs, timed or not, include those on the perfect crystal, and any on an element, but not those behind its hull of competing phases."]}}